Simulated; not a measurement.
{"material": "amorphous Hf₅₀Zr₂₇Al₁₃Nb₁₀ oxide", "nominal_atomic_percent": {"Al": 4.36, "Hf": 16.75, "Nb": 3.35, "O": 66.5, "Zr": 9.05}, "how_its_cells_were_made": "The learned potential PET-MAD-S 1.6 cooled 6 melts of about 101 atoms (starting temperature 4300 to 4500 K) at 94 to 99 K/ps, with its pressure corrected to DFT's, to 45% of their starting temperature, and then to 300 K in a few ps. VASP, in r²SCAN+rVV10 without spin, then relaxed each glass's atoms and volume at 0 K. Springs kept the hot anions from pairing. So fast a quench leaves more disorder than a real glass has, and the composition may really crystallise or unmix.", "cell": "Number 1 of 6. One cell's values scatter about the glass's.", "atoms_in_the_cell": {"Al": 5, "Hf": 17, "Nb": 3, "O": 67, "Zr": 9}, "structure": {"method": "A learned potential's quench, last relaxed in r²SCAN+rVV10 by our DFT code.", "cubic_cell_side_angstrom": 10.758, "positions_angstrom": {"Al": [[5.81, 0.0, 8.59], [0.11, 1.51, 0.92], [10.58, 6.45, 3.36], [5.61, 9.72, 1.94], [1.36, 4.02, 2.73]], "Hf": [[1.11, 3.14, 8.74], [8.39, 9.68, 10.32], [8.42, 5.76, 8.69], [2.9, 7.09, 1.41], [7.78, 9.71, 4.6], [0.35, 8.92, 1.09], [4.7, 6.65, 4.73], [3.12, 0.61, 9.73], [2.54, 0.19, 2.35], [6.65, 4.5, 6.6], [6.21, 2.9, 9.49], [9.47, 4.11, 0.9], [5.77, 2.42, 4.44], [1.45, 5.12, 6.13], [8.01, 1.33, 1.8], [10.55, 0.23, 4.27], [3.42, 3.15, 1.0]], "Nb": [[5.36, 8.09, 10.1], [7.65, 7.26, 2.07], [0.62, 6.37, 9.11]], "O": [[7.24, 2.86, 3.03], [6.9, 8.87, 2.84], [4.68, 9.91, 9.79], [6.81, 9.2, 8.94], [2.15, 3.4, 6.94], [7.03, 2.55, 6.13], [2.23, 5.26, 8.93], [5.62, 4.47, 4.86], [4.72, 3.15, 2.66], [3.56, 8.35, 5.43], [7.91, 5.49, 1.14], [8.23, 8.5, 6.29], [10.0, 9.07, 4.55], [1.36, 7.24, 10.59], [1.27, 7.14, 7.36], [5.17, 3.93, 0.2], [3.48, 6.73, 3.22], [3.72, 1.07, 0.91], [7.57, 3.03, 0.47], [0.15, 6.45, 5.1], [6.34, 0.4, 4.39], [3.22, 10.59, 6.66], [0.33, 1.72, 5.46], [9.92, 5.52, 10.16], [6.73, 10.71, 0.95], [2.39, 9.18, 1.41], [5.24, 4.13, 8.09], [8.2, 5.72, 6.73], [0.61, 9.58, 6.87], [4.16, 6.56, 10.33], [5.97, 8.39, 5.05], [5.8, 10.15, 6.89], [2.46, 4.87, 1.55], [8.74, 0.17, 3.21], [9.04, 10.37, 8.35], [3.3, 5.85, 6.28], [4.38, 7.9, 8.17], [4.07, 1.62, 5.06], [6.6, 6.64, 8.9], [10.23, 1.9, 8.23], [9.26, 0.61, 0.32], [6.13, 6.19, 2.83], [1.66, 4.23, 4.4], [9.14, 8.56, 1.34], [4.34, 10.23, 3.04], [2.19, 9.62, 9.01], [10.36, 9.15, 10.0], [8.84, 0.36, 5.71], [0.06, 4.77, 7.82], [2.72, 2.77, 9.94], [0.87, 7.37, 2.33], [4.77, 8.34, 1.16], [7.11, 7.99, 0.24], [0.07, 3.07, 10.6], [5.62, 6.32, 6.61], [1.17, 0.56, 10.59], [1.83, 1.26, 8.12], [9.72, 7.27, 8.3], [1.71, 2.35, 2.08], [9.76, 2.41, 2.03], [10.57, 4.89, 2.45], [1.96, 0.12, 4.29], [4.79, 1.49, 8.88], [8.87, 6.87, 3.36], [0.41, 10.75, 2.19], [7.17, 1.16, 8.9], [7.75, 3.82, 8.5]], "Zr": [[4.13, 5.79, 8.25], [10.2, 8.0, 6.3], [0.27, 10.63, 8.7], [2.22, 1.57, 6.02], [6.46, 8.13, 7.12], [4.54, 10.19, 5.13], [6.29, 4.29, 1.93], [2.61, 8.77, 7.24], [8.54, 1.4, 7.36]]}}, "density": {"method": "The volume that VASP's r²SCAN+rVV10 gave after the learned potential's quench.", "known_error": "It was 4% from the measured density (root mean square) in 45 oxide glasses and dense films.", "g_per_cm3": 7.12}, "thermal_conductivity": {"method": "Calculated by the harmonic theory of Allen and Feldman, in r²SCAN+rVV10 without spin, by our plane-wave PAW DFT code. That relaxed the cell's atoms again at its volume, to 0.003 eV/Å, and found its force constants by perturbation theory, at 500 eV and Γ. They were interpolated to 4×4×4 wavevectors, with the long-ranged forces of the Born charges. A mode's diffusivity sums its couplings to the others by the heat flux, and we gave that sum's delta function a Gaussian's standard deviation of 1.2 meV, which is four spacings of the lower half of the modes. The modes have Bose–Einstein statistics, and the structure is frozen at every temperature. Anharmonicity, the long free paths of sound waves, any electrons' heat and a film's interfaces are left out.", "known_error": "It usually reads low, and it failed its check on films. For about 55 bulk oxide glasses at room temperature, it gave a median 0.8 of the measured value, and 0.65 to 1.1 for eight in ten. About a quarter of those were measured as diffusivities, which we multiplied by our own heat capacities. For 19 oxide and nitride films the median was 0.8 too, but that range was 0.5 to 1.6, and it predicted the changes between one laboratory's films no better than assuming none. In–Zn and In–Ga–Zn oxides read 0.45 to 0.75, and no oxide of Hf or Zr could be checked. Other temperatures are nearly unchecked, and the cold values can be much lower still, as Si₃N₄'s was at 100 K.", "at_300_k_w_per_m_k": 0.818, "along_x_y_and_z_at_300_k_w_per_m_k": [0.862, 0.783, 0.81], "by_temperature_w_per_m_k": {"100 K": 0.376, "150 K": 0.537, "200 K": 0.661, "250 K": 0.752, "300 K": 0.818, "400 K": 0.901, "500 K": 0.948, "600 K": 0.976}}, "dielectric_response": {"method": "Perturbation theory in r²SCAN+rVV10 by our DFT code, on a shifted 2×2×2 mesh, with the ions' part from the harmonic modes at Γ. One soft mode can dominate that part in a cell.", "known_error": "These weren't themselves checked against measurements. In 356 oxide cells both constants were a median 2% above those of a method in VASP, whose static constant erred by about 25% against measured oxides. That one was 1.6 to 1.8 times too high for five of nine films with much La or Zr, and only 0.4 to 0.6 of the four highest measured constants, those of Nb₂O₅, SrTa₂O₆, LaLuO₃ and a bismuth borate.", "electronic_dielectric_constant": 4.3, "static_dielectric_constant": 18.5, "mean_born_charges_e": {"Al": 3.07, "Hf": 5.03, "Nb": 5.83, "O": -2.43, "Zr": 4.94}}, "run_times": ["r²SCAN+rVV10 relaxation, perturbation theory with a field and Allen–Feldman sums in our DFT code (101 atoms): 746 s on 16 vCPUs (AMD EPYC)."]}